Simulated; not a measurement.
{"formula": "Zr5AlSb3", "space_group": "P6_3/mcm", "property": "surface energy and work function", "of": {"face": "(1 0 -1 1)", "termination": "half a plane of Al, with Zr at 0.09 Å beneath it as cut"}, "method": {"name": "r²SCAN on a slab", "program": "dft", "known_error": "In our r²SCAN tests, work functions were 0.2 eV too low on average and up to 0.7 (37 faces of 16 crystals), and five elements' mean surface energies within 21% of measurement; compounds' are untested."}, "notes": ["The surface stress is rough: in our test on one face of a metal, it went from 0.8 to 1.9 N/m with the mesh and the thickness.", "The cut leaves half of one plane on each side, and a face that ends in a whole plane can have very different values.", "The cut breaks 19.3 Zr–Sb (2.99 to 3.09 Å), 16.9 Zr–Zr (2.92 to 3.75 Å), 6.0 Zr–Al (2.77 Å) and 1.2 Al–Al (2.92 Å) bonds per nm², for the two new faces together.", "The slab is bare and stoichiometric. A learned potential (PET-OMat) chose its cut and starting positions, from which r²SCAN relaxed it. A reconstruction may have been missed, and no other thickness was tried.", "The values leave out spin–orbit coupling."], "structure": {"cell": {"a": 8.691, "c": 5.842}, "sites": [["Zr", "4d", "1/3", "2/3", 0], ["Zr", "6g", 0.2702, 0, 0.25], ["Al", "2b", 0, 0, 0], ["Sb", "6g", 0.6124, 0, 0.25]], "relaxed_in": "r²SCAN", "starting_structure": "a calculated one from the Materials Project", "slab": {"atoms": 108, "thickness_A": 13.8, "surface_cell": {"a": 10.47, "b": 16.15, "gamma": 78.4}}}, "values": {"surface_energy_J_per_m2": 1.53, "work_function_eV": 3.7, "tensile_surface_stress_averaged_over_directions_N_per_m": 1.8, "outer_atoms_move_out_from_slab_middle_A": {"Al": 0.14}}, "ground_state": {"method": "r²SCAN", "program": "dft", "energy_above_hull_meV_per_atom": 0, "magnetic_order": "none"}, "notes_on_the_results": {"notes": ["Another cut of this face gives 1.52 J/m², as the mean of its two sides.", "Another cut of this face gives 1.54 J/m², as the mean of its two sides."]}, "run_times": {"this_property": ["The learned potential PET-OMat, first guess at the structure, which DFT may not use (18 atoms): 11 s on 4 vCPUs (Intel Xeon).", "The learned potential PET-OMat, screening and relaxations of candidate slabs, 4 runs: from 68 s (at most 166 atoms, 1 face) to 3.2 min (at most 112 atoms, 12 faces) on 16 vCPUs, summing to 7.3 min.", "r²SCAN relaxation in a fixed cell, 2 runs (cell with vacuum): 4 s (36 atoms, 35 k-points, 4 steps) and 10 s (72 atoms, 15 k-points, 10 steps) on one H100 GPU.", "r²SCAN single point, 3 runs: from 1.9 min (36 atoms, 70 k-points, cell with vacuum) to 3.0 min (36 atoms, 336 k-points) on 4 vCPUs, summing to 6.9 min.", "r²SCAN single point (72 atoms, 28 k-points, cell with vacuum): 6 s on one H100 GPU.", "r²SCAN relaxation in a fixed cell, 4 runs (cell with vacuum): from 40 s (36 atoms, 25 k-points, 6 steps) to 5.2 min (108 atoms, 12 k-points, 6 steps) on 16 vCPUs, summing to 11 min.", "r²SCAN single point, 7 runs: from 16 s (18 atoms, 588 k-points) to 4.0 min (108 atoms, 24 k-points, cell with vacuum) on 16 vCPUs, summing to 14 min.", "Together these used 9.3 vCPU-hours and 21 s of an H100.", "These runs were for 6 cuts of its faces together."]}}